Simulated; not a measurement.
{"formula": "Co3Cr4(PO4)6", "space_group": "P-1", "property": "electronic permittivity and Born charges", "method": {"name": "HSE06 perturbation theory, with the ions held, on the structure from r²SCAN+U (U = 2.3 eV on Co and 1 eV on Cr), in its magnetic order", "program": "dft", "known_error": "In our tests of HSE06 on 15 magnetic insulators, beside four in which it gave no value or didn't finish, the electronic permittivity was typically 6% from the measured one, and no crystal's mean error was much over 10%, except in two compounds of Eu, whose values were 20 and 51% too high."}, "notes": ["The indices and the reflectance, at normal incidence, hold well below the gap and above the vibrations, and the polarisability is by Clausius and Mossotti's relation. A single permittivity is a mean over directions, and the single index and the reflectance follow from the mean electronic permittivity. The principal indices are listed lowest first, and the birefringence is their spread.", "Tensors have x along a and y in the plane of a and b, and a Born tensor is that of the atom at its site's listed position, with a row for each direction of the field. An element's sites are numbered in the structure's order.", "The structure's stability wasn't tested in HSE06.", "The remaining notes are on the crystal's structure and ground state.", "In our tests on oxides, the gap in r²SCAN with a U missed measured ones by 0.5 eV on average, and was about as often too wide as too narrow.", "r²SCAN+U can choose the wrong magnetic order, or give one to a crystal that really has none."], "values": {"electronic_permittivity": 3.35, "refractive_index": 1.83, "principal_refractive_indices": [1.802, 1.841, 1.847], "birefringence": 0.045, "reflectance_below_the_gap": 0.086, "electronic_polarisability_Å3_per_formula_unit": 42.0, "electronic_permittivity_tensor": [[3.36, -0.01, -0.08], [-0.01, 3.39, -0.01], [-0.08, -0.01, 3.3]], "born_charges_e": [{"site": "Co1", "mean": 2.47, "tensor": [[2.18, -0.05, -0.04], [-0.21, 2.77, -0.02], [-0.18, -0.1, 2.46]]}, {"site": "Co2", "mean": 2.29, "tensor": [[2.4, -0.19, -0.14], [-0.12, 2.49, -0.06], [-0.17, -0.13, 1.98]]}, {"site": "Cr1", "mean": 3.54, "tensor": [[3.71, 0.02, -0.34], [0.1, 3.6, 0.25], [-0.26, 0, 3.33]]}, {"site": "Cr2", "mean": 3.46, "tensor": [[3.33, 0.14, -0.22], [0.16, 3.47, -0.36], [-0.2, -0.03, 3.57]]}, {"site": "P1", "mean": 4.0, "tensor": [[4.36, -0.19, 0.08], [-0.24, 3.5, -0.31], [0.1, -0.18, 4.13]]}, {"site": "P2", "mean": 4.08, "tensor": [[3.93, 0.2, 0.06], [-0.15, 4.18, 0.2], [0.24, 0.42, 4.12]]}, {"site": "P3", "mean": 4.16, "tensor": [[4.39, -0.09, 0], [0.15, 4.22, 0.02], [-0.04, -0.46, 3.86]]}, {"site": "O1", "mean": -1.88, "tensor": [[-1.95, 0.34, -0.41], [0.42, -1.68, 0.68], [-0.56, 0.75, -2.02]]}, {"site": "O2", "mean": -1.96, "tensor": [[-1.08, 0.12, 0.42], [-0.01, -1.96, 0.31], [0.42, 0.16, -2.83]]}, {"site": "O3", "mean": -1.65, "tensor": [[-1.43, 0.54, 0.26], [0.53, -2.05, -0.46], [0.27, -0.49, -1.47]]}, {"site": "O4", "mean": -1.87, "tensor": [[-2.68, -0.53, 0.21], [-0.42, -1.71, -0.15], [0.22, -0.17, -1.22]]}, {"site": "O5", "mean": -1.86, "tensor": [[-1.12, 0.19, 0.13], [0.31, -2.73, -1.08], [0.17, -1.15, -1.72]]}, {"site": "O6", "mean": -1.88, "tensor": [[-1.29, -0.31, 0.43], [-0.22, -1.71, -0.35], [0.46, -0.34, -2.65]]}, {"site": "O7", "mean": -1.92, "tensor": [[-3.34, 0.07, 0.86], [-0.04, -1.07, -0.02], [0.67, 0.03, -1.36]]}, {"site": "O8", "mean": -1.82, "tensor": [[-1.24, 0.07, -0.28], [0.04, -2.38, -0.46], [-0.24, -0.23, -1.85]]}, {"site": "O9", "mean": -2.03, "tensor": [[-2.78, 0.55, -0.48], [0.49, -1.5, 0.67], [-0.5, 0.67, -1.8]]}, {"site": "O10", "mean": -1.99, "tensor": [[-2.75, 0.04, -0.73], [0.12, -1.25, 0.32], [-0.6, 0.43, -1.97]]}, {"site": "O11", "mean": -1.97, "tensor": [[-1.16, -0.26, 0.13], [-0.34, -2.72, 1.24], [0.2, 1.38, -2.04]]}, {"site": "O12", "mean": -1.92, "tensor": [[-2.4, -0.66, 0.04], [-0.67, -2.06, -0.43], [-0.1, -0.61, -1.29]]}]}, "structure": {"cell": {"a": 6.296, "b": 7.875, "c": 9.274, "alpha": 105.27, "beta": 108.17, "gamma": 101.89}, "sites": [["Co", "1a", 0, 0, 0], ["Co", "2i", 0.2982, 0.814, 0.2956], ["Cr", "2i", 0.05, 0.7155, 0.5233], ["Cr", "2i", 0.3807, 0.4586, 0.1086], ["P", "2i", 0.0953, 0.5963, 0.8337], ["P", "2i", 0.22, 0.1462, 0.7655], ["P", "2i", 0.3905, 0.2352, 0.3665], ["O", "2i", 0.0083, 0.1847, 0.6544], ["O", "2i", 0.0714, 0.548, 0.6543], ["O", "2i", 0.1212, 0.7925, 0.9171], ["O", "2i", 0.1204, 0.5351, 0.16], ["O", "2i", 0.2076, 0.9467, 0.7028], ["O", "2i", 0.2205, 0.2003, 0.9399], ["O", "2i", 0.2474, 0.2875, 0.4652], ["O", "2i", 0.2657, 0.0374, 0.2373], ["O", "2i", 0.3159, 0.5428, 0.9185], ["O", "2i", 0.3709, 0.7595, 0.5087], ["O", "2i", 0.4459, 0.3699, 0.283], ["O", "2i", 0.4517, 0.2679, 0.7693]], "relaxed_in": "r²SCAN+U (U = 2.3 eV on Co and 1 eV on Cr)", "starting_structure": "a calculated one from the Materials Project"}, "ground_state": {"method": "r²SCAN+U", "program": "dft", "energy_above_hull_meV_per_atom": 0, "magnetic_order": "antiferromagnetic"}, "run_times": {"this_property": ["HSE06 single point (74 atoms, 6 k-points, spin-polarised): 73 min on 16 vCPUs (AMD EPYC).", "HSE06 DFPT permittivity and Born charges with their ground state (74 atoms, 6 k-points, further k-points of its own for the field's response, spin-polarised): 23 min on 32 vCPUs (AMD EPYC).", "Together these used 32 vCPU-hours."]}}